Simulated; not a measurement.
{"formula": "Cs3AgPo", "space_group": "P6_3/m", "property": "electric field gradients and quadrupole couplings", "method": {"name": "r²SCAN+rVV10", "program": "dft", "known_error": "In our tests on 74 crystals, 83 quadrupole couplings of various elements lay typically 10% from the measured ones, and within 25% four times in five, though small ones can be far off."}, "notes": ["The gradients are for atoms at rest. Vzz is the tensor's principal value of largest size. A coupling is the size of eQVzz/h, for the isotope's tabulated quadrupole moment Q (Stone, IAEA, INDC(NDS)-0833, 2021).", "Spin–orbit coupling is left out, which can move the gradients at and beside Po. In our tests it moved some heavy elements' by next to nothing, and Bi's in Bi₂Se₃ by over half.", "We haven't compared a gradient at Po with measurement, so the known error doesn't cover it.", "The remaining notes are on the crystal's structure and ground state.", "Nearly all the compounds of Po from which the hull is built are copies of like elements' compounds, so a missing competing phase is likelier than usual."], "caution": "Some of these results are doubtful; see the notes after them.", "values": {"sites": {"Cs": {"Vzz_1e21_V_per_m2": -4.96, "asymmetry": 0.34, "Vzz_axis": "at right angles to c", "isotope": "133Cs", "quadrupole_coupling_size_MHz": 0.411, "highest_NQR_line_MHz": 0.087}, "Ag": {"Vzz_1e21_V_per_m2": -17.9, "asymmetry": 0.0}, "Po": {"Vzz_1e21_V_per_m2": -7.66, "asymmetry": 0.0}}}, "structure": {"cell": {"a": 10.083, "c": 5.563}, "sites": [["Cs", "6h", 0.3768, 0.079, 0.25], ["Ag", "2b", 0, 0, 0], ["Po", "2c", "1/3", "2/3", 0.25]], "relaxed_in": "r²SCAN+rVV10", "starting_structure": "a guess, made by putting other elements into another crystal's structure, with its cell estimated from like compounds, by learned potentials and a fit to DFT's volumes"}, "ground_state": {"method": "r²SCAN+rVV10", "program": "dft", "energy_above_hull_meV_per_atom": 43, "magnetic_order": "none"}, "notes_on_the_results": {"notes": ["At Ag and Po, a coarser mesh of k-points may change the gradient by up to a quarter, or by 0.04 × 10²¹ V/m² where it is small."]}, "run_times": {"this_property": ["r²SCAN+rVV10 single point with electric field gradients, 2 runs (10 atoms): 27 s (588 k-points) and 32 s (960 k-points) on 16 vCPUs (Intel Xeon)."]}}